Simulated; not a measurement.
{"formula": "CsNaTl2I4", "space_group": "P2/m", "property": "relaxed structure and formation energy", "method": {"name": "r²SCAN+rVV10", "program": "our DFT code"}, "notes": ["A learned potential took the relaxation's first steps, and DFT finished it. No distortion of lower symmetry was looked for, except any that an order of spins or orbitals brings, so the crystal may be unstable against one.", "The values with spin–orbit coupling rest on a further run, with no atom moved. All the others leave it out. In our tests on six compounds, our DFT code and VASP differed by 0.01 eV per atom on average in the coupling's effect on the formation energy.", "The hull is built from a list of measured and predicted phases of these elements, in the same method. Most of those were relaxed by a learned potential and then loosely by DFT, which in a few left the potential's cell as it was.", "Without spin–orbit coupling, which lowers free atoms of Tl, Pb, Bi and Po, the cohesive energy is too high.", "A label such as Tl1 counts that element's sites, in the structure's order.", "The formation energy is relative to bcc Cs, bcc Na, hcp Tl and solid I₂.", "Our list of phases has no other structure of this formula, so none was compared.", "Without spin–orbit coupling, the gap in r²SCAN+rVV10 of a halide of Tl or Pb is typically about 10% too narrow.", "With spin–orbit coupling a gap in r²SCAN+rVV10 is usually too narrow, so it needn't be nearer the real one than the gap without."], "structure": {"cell": {"a": 8.605, "b": 4.941, "c": 8.717, "beta": 108.93}, "sites": [["Cs", "1a", 0, 0, 0], ["Na", "1f", 0, 0.5, 0.5], ["Tl", "1e", 0.5, 0.5, 0], ["Tl", "1g", 0.5, 0, 0.5], ["I", "2m", 0.2435, 0, 0.7274], ["I", "2n", 0.2564, 0.5, 0.2774]], "relaxed_in": "r²SCAN+rVV10", "before_relaxation": {"source": "a calculated one from the Alexandria database", "space_group": "P2/m", "cell": {"a": 8.769, "b": 5.082, "c": 8.841, "beta": 109.3}, "sites": [["Cs", "1a", 0, 0, 0], ["Na", "1f", 0, 0.5, 0.5], ["Tl", "1e", 0.5, 0.5, 0], ["Tl", "1g", 0.5, 0, 0.5], ["I", "2m", 0.2466, 0, 0.7311], ["I", "2n", 0.2532, 0.5, 0.2795]]}}, "values": {"formation_energy_eV_per_atom": -1.112, "energy_above_hull_meV_per_atom": 69, "cohesive_energy_eV_per_atom": 2.67, "band_gap_eV": 2.88, "gap_is_direct": false, "least_direct_gap_eV": 2.92, "density_g_per_cm3": 5.08, "volume_Å3_per_atom": 43.82, "magnetic_order": "none", "formation_energy_with_spin_orbit_eV_per_atom": -1.062, "band_gap_with_spin_orbit_eV": 2.56, "least_direct_gap_with_spin_orbit_eV": 2.56, "dimensions_of_bonding": 3, "is_polar": false, "nearest_neighbours_Å": {"Na–I": 3.38, "Tl–I": 3.41, "Cs–I": 3.64}, "neighbours": {"Cs": "6 I (2 at 3.64 and 4 at 3.65 Å) [CsI₆ octahedron, angles 85 to 95°]", "Na": "6 I (2 at 3.38 and 4 at 3.42 Å) [NaI₆ octahedron, angles 87 to 93°]", "Tl1": "6 I (4 at 3.64 and 2 at 3.68 Å) [TlI₆ octahedron, angles 86 to 94°]", "Tl2": "6 I at 3.41 Å [TlI₆ octahedron, angles 86 to 94°]", "I1": "3 Tl (1 at 3.41 and 2 at 3.64 Å), 2 Na at 3.42 Å and 1 Cs at 3.64 Å", "I2": "1 Na at 3.38 Å, 3 Tl (2 at 3.41 and 1 at 3.68 Å) and 2 Cs at 3.65 Å"}, "lowest_mixture_of_other_formulas": [{"formula": "TlI", "space_group": "Cmcm", "share_of_atoms": 0.5, "formation_energy_eV_per_atom": -0.724, "structure_is_from": "the Materials Project"}, {"formula": "CsI", "space_group": "Pm-3m", "share_of_atoms": 0.25, "formation_energy_eV_per_atom": -1.802, "structure_is_from": "the Materials Project"}, {"formula": "NaI", "space_group": "Fm-3m", "share_of_atoms": 0.25, "formation_energy_eV_per_atom": -1.472, "structure_is_from": "the Materials Project"}], "energy_above_that_mixture_meV_per_atom": 69}, "notes_on_the_results": {"notes": ["Through its 6 I, Na shares edges with 2 Na and 6 Tl, and corners with 6 Tl. Through its 6 I, Tl1 shares edges with 2 Na and 6 Tl, and corners with 6 Na. Through its 6 I, Tl2 shares edges with 4 Na and 6 Tl. That count leaves out Cs.", "No moments survive from a start with parallel spins.", "The band gap is indirect, from the zone-boundary point k = (0, 0.5, 0.5) to the zone-boundary point k = (0.5, 0, 0). The least direct gap lies at the zone-boundary point k = (0.5, 0, 0). Here k is in the reciprocal axes of the conventional cell."], "on_the_method": {"known_error": "On compounds with a large volume per atom in our tests, it missed measured formation enthalpies by 0.06 eV per atom and volumes by 1.7% on average. Its competing phases and elements may have used any of our builds. Put on one zero, their energies agreed within 0.13 meV per atom in nine of ten, but about one magnetic run in fifty ended in another state."}}, "run_times": {"relaxation_and_ground_state": ["The learned potential PET-MAD, first guess at the structure, which DFT may not use (8 atoms): 10 s on 4 vCPUs (AMD EPYC).", "Our DFT code, r²SCAN+rVV10 single point, 2 runs (8 atoms): 4 s (16 k-points) and 8 s (32 k-points, spin-polarised) on 4 vCPUs (AMD EPYC).", "Our DFT code, r²SCAN+rVV10 relaxation, 2 runs (8 atoms): 8 s (120 k-points, 3 steps) and 9 s (32 k-points, 5 steps) on 16 vCPUs (Intel Xeon).", "Our DFT code, r²SCAN+rVV10 single point with band energies (8 atoms, 32 k-points, bands at 70 k-points): 10 s on 16 vCPUs (Intel Xeon).", "Our DFT code, r²SCAN+rVV10 single point with band energies (8 atoms, 32 k-points, bands at 31 k-points): 7 s on 4 vCPUs (AMD EPYC).", "Our DFT code, r²SCAN+rVV10+SOC single point with band energies, 2 runs (8 atoms, 16 k-points): 8 s (bands at 12 k-points) and 13 s (with a search for the band edges over many further k-points) on 16 vCPUs (Intel Xeon).", "Together these used 15 vCPU-minutes."]}}